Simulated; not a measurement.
{"formula": "Zn2(PO4)(OH)", "space_group": "P-1", "property": "electric field gradients and quadrupole couplings", "method": {"name": "r²SCAN", "program": "dft", "known_error": "In our tests on 74 crystals, 83 quadrupole couplings of various elements lay typically 10% from the measured ones, and within 25% four times in five, though small ones can be far off."}, "notes": ["The gradients are for atoms at rest. Vzz is the tensor's principal value of largest size. A coupling is the size of eQVzz/h, for the isotope's tabulated quadrupole moment Q (Stone, IAEA, INDC(NDS)-0833, 2021). A site's number counts its element's sites in the structure's order.", "Our tests had no ²H. Where water or a CH₃, NH₃ or NH₄ group turns, a measured coupling is an average, and can be far smaller.", "The remaining notes are on the crystal's structure and ground state.", "The gap in r²SCAN is typically 20 to 30% too narrow, by our tests."], "caution": "Some of these results are doubtful; see the notes after them.", "structure": {"cell": {"a": 5.539, "b": 5.688, "c": 6.482, "alpha": 77.25, "beta": 77.39, "gamma": 87.05}, "sites": [["Zn", "2i", 0.0276, 0.2371, 0.3101], ["Zn", "2i", 0.3863, 0.7486, 0.0075], ["H", "2i", 0.433, 0.4037, 0.3235], ["P", "2i", 0.1634, 0.2512, 0.7753], ["O", "2i", 0.031, 0.7479, 0.0128], ["O", "2i", 0.0577, 0.1134, 0.6341], ["O", "2i", 0.2246, 0.5098, 0.6499], ["O", "2i", 0.36, 0.3876, 0.2039], ["O", "2i", 0.3997, 0.1208, 0.834]], "relaxed_in": "r²SCAN", "starting_structure": "a measured one from the Crystallography Open Database"}, "values": {"sites": {"Zn1": {"Vzz_1e21_V_per_m2": 2.61, "asymmetry": 0.79, "Vzz_axis": "at 79° to its shortest bond (to O)", "isotope": "67Zn", "quadrupole_coupling_size_MHz": 7.71, "highest_NQR_line_MHz": 2.11}, "Zn2": {"Vzz_1e21_V_per_m2": -4.31, "asymmetry": 0.67, "Vzz_axis": "towards a neighbouring O", "isotope": "67Zn", "quadrupole_coupling_size_MHz": 12.7, "highest_NQR_line_MHz": 3.55}, "H": {"Vzz_1e21_V_per_m2": 3.88, "asymmetry": 0.02, "isotope": "2H", "quadrupole_coupling_size_MHz": 0.268, "highest_NQR_line_MHz": 0.203}, "P": {"Vzz_1e21_V_per_m2": -1.17, "asymmetry": 0.31}, "O1": {"Vzz_1e21_V_per_m2": 9.37, "asymmetry": 0.95, "isotope": "17O", "quadrupole_coupling_size_MHz": 5.8, "highest_NQR_line_MHz": 1.55}, "O2": {"Vzz_1e21_V_per_m2": 9.03, "asymmetry": 0.55, "isotope": "17O", "quadrupole_coupling_size_MHz": 5.59, "highest_NQR_line_MHz": 1.59}, "O3": {"Vzz_1e21_V_per_m2": 8.9, "asymmetry": 0.45, "isotope": "17O", "quadrupole_coupling_size_MHz": 5.51, "highest_NQR_line_MHz": 1.59}, "O4": {"Vzz_1e21_V_per_m2": 8.98, "asymmetry": 0.37, "isotope": "17O", "quadrupole_coupling_size_MHz": 5.56, "highest_NQR_line_MHz": 1.62}, "O5": {"Vzz_1e21_V_per_m2": 8.85, "asymmetry": 0.58, "isotope": "17O", "quadrupole_coupling_size_MHz": 5.48, "highest_NQR_line_MHz": 1.55}}}, "ground_state": {"method": "r²SCAN", "program": "dft", "energy_above_hull_meV_per_atom": 0, "magnetic_order": "none"}, "notes_on_the_results": {"notes": ["Where the asymmetry is near 1, Vzz's sign and axis say little."]}, "run_times": {"this_property": ["r²SCAN single point with electric field gradients (18 atoms, 216 k-points): 12 s on 16 vCPUs (AMD EPYC)."]}}